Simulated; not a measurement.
{"formula": "PrCoSb2", "space_group": "P4/nmm", "property": "magnetic moments under pressure", "method": {"name": "r²SCAN, from cells of slightly less and more volume with the shape and atoms relaxed, at 0 K", "program": "our DFT code", "known_error": "In our tests of r²SCAN on three strongly magnetic metals, the net moment's fall with pressure was within 12% of the measured one in two of them, but three times too small in YFe₂, and in 29 crystals whose d ln m/d ln V was 1 or more, another meta-GGA found no magnetic order in half, and typically differed by a factor of two in the rest; none of those tests used our PAW files with 4f in the core."}, "notes": ["The values leave out spin–orbit coupling.", "The remaining notes are on the crystal's structure and ground state.", "Pr is calculated as trivalent, with its 4f electrons held in the core, so their moment and levels are left out. Its PAW file is pslibrary's, regenerated with an added f projector that was set by agreement with VASP.", "r²SCAN puts the magnetic metals Cr, Fe and Co too low in energy beside many of their compounds, so one that has been made can seem unstable, most of all where that element is among its competing phases.", "The ground state's values with spin–orbit coupling are our DFT code's without it, plus the changes that VASP finds in r²SCAN, since our DFT code can't add it with our PAW files that hold 4f electrons in the core.", "r²SCAN can give a metal moments that are too large, or that the real one lacks, and can choose the wrong order."], "caution": "The crystal's structure or ground state is in some doubt; see the notes after the results.", "values": {"log_moment_slope_with_log_volume": 1.12, "hydrostatic_bulk_modulus_GPa": 71.9}, "structure": {"origin_choice": 2, "cell": {"a": 4.399, "c": 9.953}, "sites": [["Pr", "2c", 0.25, 0.25, 0.2403], ["Co", "2a", 0.75, 0.25, 0], ["Sb", "2b", 0.75, 0.25, 0.5], ["Sb", "2c", 0.25, 0.25, 0.8695]], "relaxed_in": "r²SCAN", "starting_structure": "a calculated one from the Materials Project"}, "ground_state": {"method": "r²SCAN", "program": "our DFT code", "energy_above_hull_meV_per_atom": 88, "magnetic_order_without_4f_moments": "antiferromagnetic"}, "notes_on_the_results": {"notes": ["With 2% less and more volume (steps of 0.02 in ln V), and the shape and atoms relaxed, in the same magnetic order, the pressure changes by +1.50 and −1.38 GPa, which is a bulk modulus of 71.9 GPa. Each 1% of volume changes a by 0.29% and c by 0.42%.", "The integral of the spin density's size, which is 0.43 μB per atom, changes by −2.27% when squeezed and by +2.20% when stretched, so d ln m/d ln V is 1.12.", "The remaining notes are on the crystal's structure and ground state.", "In its magnetic order, a distortion strains the crystal by up to 0.2% and shifts atoms by up to 0.04 Å, which is averaged out in the structure that is given."]}, "run_times": {"this_property": ["Our DFT code, r²SCAN relaxation in a fixed cell, 6 runs (32 atoms, 120 k-points, spin-polarised): from 3.6 min (3 steps) to 5.6 min (5 steps) on 16 vCPUs (AMD EPYC), summing to 27 min."]}}